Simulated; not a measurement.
{"formula": "RbK2PuBr6", "space_group": "P2_1/c", "property": "Bader charges", "method": {"name": "r²SCAN+U (U = 1 eV on Pu), with Bader's analysis of the density", "program": "our DFT code", "known_error": "In our tests on over 100 crystals, our DFT code's and VASP's mean charges of an element differed by 0.01 e in the median, and by about 0.3 e at most, in perchlorates, where our DFT code's match a calculation with all the electrons."}, "notes": ["A Bader charge is not an oxidation state: in a salt it's usually smaller, and in an alloy it also counts how the atoms share the space.", "Our own script averages the atoms' charges, and gives any maximum of the density on a bond between two like atoms of a non-metal or metalloid to those atoms.", "The values leave out spin–orbit coupling.", "The remaining notes are on the crystal's structure and ground state.", "With spin–orbit coupling a gap in r²SCAN+U is usually too narrow, so it needn't be nearer the real one than the gap without.", "r²SCAN+U can choose the wrong magnetic order, or give one to a crystal that really has none."], "caution": "The crystal's structure or ground state is in some doubt; see the notes after the results.", "structure": {"cell": {"a": 7.879, "b": 8.643, "c": 14.196, "beta": 127.1}, "sites": [["Rb", "2a", 0, 0, 0], ["K", "4e", 0.2634, 0.08, 0.7329], ["Pu", "2d", 0.5, 0, 0.5], ["Br", "4e", 0.1204, 0.0805, 0.2701], ["Br", "4e", 0.2513, 0.6677, 0.0517], ["Br", "4e", 0.4361, 0.2231, 0.0932]], "relaxed_in": "r²SCAN+U (U = 1 eV on Pu)", "starting_structure": "a calculated one from the Alexandria database"}, "values": {"mean_charges_e": {"Rb": 0.85, "K": 0.87, "Pu": 1.96, "Br": -0.76}, "mean_basin_volumes_Å3": {"Rb": 29.2, "K": 23.4, "Pu": 21.5, "Br": 45.5}}, "ground_state": {"method": "r²SCAN+U", "program": "our DFT code", "energy_above_hull_meV_per_atom": 25, "magnetic_order": "ferromagnetic", "kind_of_order_is_decided_in_this_method": false}, "notes_on_the_results": {"notes": ["The basins leave out 4% of the cell, where the density is under 0.001 electrons per bohr³.", "The remaining notes are on the crystal's structure and ground state.", "The ground state's moments on plutonium are the spins alone, without the orbital moments that spin–orbit coupling brings. The real moments on plutonium, and their order, may be quite different, or they may vanish.", "The magnetic order is undecided, since the lowest states are too close to rank with confidence."]}, "run_times": {"this_property": ["Our DFT code, r²SCAN+U single point with Bader charges (20 atoms, 64 k-points, spin-polarised): 2.5 min on 16 vCPUs (Intel Xeon)."]}}